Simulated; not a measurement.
{"formula": "BaZnTe2O7", "space_group": "Ama2", "property": "Bader charges", "method": {"name": "r²SCAN, with Bader's analysis of the density", "program": "our DFT code", "known_error": "In our tests on over 100 crystals, our DFT code's and VASP's mean charges of an element differed by 0.01 e in the median, and by about 0.3 e at most, in perchlorates, where our DFT code's match a calculation with all the electrons."}, "notes": ["Sites are numbered by element in the order of the structure's list, and are given only where an element's atoms differ by 0.05 e or more.", "A Bader charge is not an oxidation state: in a salt it's usually smaller, and in an alloy it also counts how the atoms share the space.", "Our own script averages the atoms' charges, and gives any maximum of the density on a bond between two like atoms of a non-metal or metalloid to those atoms.", "The values leave out spin–orbit coupling.", "The remaining notes are on the crystal's structure and ground state.", "The gap of an oxide of Zn, Cd, In or tetravalent Sn in r²SCAN is often half the real one."], "structure": {"cell": {"a": 5.56, "b": 15.405, "c": 7.323}, "sites": [["Ba", "4b", 0.25, 0.2105, 0], ["Zn", "4b", 0.25, 0.1152, 0.4838], ["Te", "4b", 0.25, 0.4223, 0.7385], ["Te", "4b", 0.25, 0.4266, 0.2547], ["O", "4a", 0, 0, 0.1287], ["O", "4b", 0.25, 0.3654, 0.4985], ["O", "4b", 0.25, 0.4841, 0.9669], ["O", "8c", 0.006, 0.1443, 0.6894], ["O", "8c", 0.0061, 0.3442, 0.8092]], "relaxed_in": "r²SCAN", "starting_structure": "a measured one from the Crystallography Open Database"}, "values": {"mean_charges_e": {"Ba": 1.68, "Zn": 1.39, "Te": 2.86, "O": -1.26}, "charges_of_unlike_sites_e": {"Te1": 3.4, "Te2": 2.32}, "mean_basin_volumes_Å3": {"Ba": 24.1, "Zn": 9.9, "Te": 13.0, "O": 13.8}}, "ground_state": {"method": "r²SCAN", "program": "our DFT code", "energy_above_hull_meV_per_atom": 0, "magnetic_order": "none"}, "run_times": {"this_property": ["Our DFT code, r²SCAN single point with Bader charges (22 atoms, 120 k-points): 54 s on 4 vCPUs (AMD EPYC)."]}}